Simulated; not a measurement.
{"formula": "CrON", "space_group": "C2/m", "property": "band gap", "method": {"name": "HSE06, without phonons or spin–orbit coupling", "program": "dft", "known_error": "In our tests on 44 magnetic insulators of 3d metals, HSE06 missed the measured gap, mostly an edge of absorption, by 0.7 eV on average, and was usually too wide."}, "notes": ["Whether the gap is direct is judged in the zone of the magnetic cell, which is twice as large as the crystal's primitive cell and folds its bands.", "HSE06 can hold up moments and open a false gap in a compound that is really a metal, as many with one d electron or a mixed valence are.", "The remaining notes are on the crystal's structure and ground state.", "r²SCAN can choose the wrong magnetic order, or give one to a crystal that really has none."], "caution": "The crystal's structure or ground state is in some doubt; see the notes after the results.", "values": {"band_gap_eV": 1.23, "gap_type": "indirect", "least_direct_gap_eV": 1.35}, "structure": {"cell": {"a": 6.512, "b": 2.972, "c": 5.245, "beta": 83.37}, "sites": [["Cr", "4i", 0.1798, 0, 0.2602], ["O", "4i", 0.1339, 0, 0.6339], ["N", "4i", 0.0936, 0.5, 0.0391]], "relaxed_in": "r²SCAN", "starting_structure": "a calculated one from the Alexandria database"}, "ground_state": {"method": "r²SCAN", "program": "dft", "energy_above_hull_meV_per_atom": 408, "band_gap_eV": 0.39, "magnetic_order": "antiferromagnetic"}, "notes_on_the_results": {"notes": ["The remaining notes are on the crystal's structure and ground state.", "Another structure of this formula, one from Alexandria in space group I4/mmm, lies 106 meV per atom below the crystal.", "Another antiferromagnetic order, with about half the gap in r²SCAN, wasn't relaxed, and may lie as low once it is."]}, "run_times": {"this_property": ["HSE06 single point with band energies (12 atoms, 96 k-points, bands at 7 k-points, spin-polarised): 61 s on 16 vCPUs (Intel Xeon).", "PBEsol+U single point (12 atoms, 36 k-points, spin-polarised): 9 s on 4 vCPUs (Intel Xeon).", "PBEsol+U single point (12 atoms, 36 k-points, spin-polarised): 8 s on 16 vCPUs (Intel Xeon).", "PBEsol+U search for the lowest filling of the orbitals (12 atoms, 36 k-points, spin-polarised, light settings): 17 s on 4 vCPUs (Intel Xeon).", "HSE06 single point with band energies (12 atoms, 96 k-points, bands at 7 k-points, spin-polarised): 4.8 min on 16 vCPUs (Intel Xeon).", "Together these used 97 vCPU-minutes."]}}